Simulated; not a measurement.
{"formula": "Fe4Al13", "space_group": "C2/m", "property": "the elastic constants, and the bulk, shear and Young's moduli, in a hybrid", "method": {"name": "small strains in a hybrid, starting from the crystal as relaxed in r²SCANh", "program": "dft", "run_in": "r²SCANh", "as_run": ["There are no reliable elastic constants in r²SCANh. A cell's moments in r²SCAN differ between the two k-meshes, so it can't correct for the coarse k-mesh."], "in_general": "The crystal is strained slightly along each independent direction, in the hybrid that relaxed it and its own magnetic order. Each cell's atoms are relaxed on a coarse k-mesh, and r²SCAN's change of stress on a fine one corrects for that, except in a magnetic or correlated insulator, or where a strain nearly closes r²SCAN's gap. The moduli are Hill's means at 0 K. The DFT code relaxes the crystal and each strained cell's atoms, and gives the stresses. Our own scripts combine them and fit the constants.", "caveats": ["Those differ slightly, which adds to the error of any difference between the runs, and can by itself fail a check."]}, "caution": "Some of these results are doubtful; see the notes after them.", "structure": {"cell": {"a": 15.347, "b": 8.075, "c": 12.386, "beta": 107.8}, "sites": [["Fe", "4i", 0.0961, 0, 0.5158], ["Fe", "4i", 0.0961, 0, 0.8755], ["Fe", "4i", 0.4086, 0, 0.5137], ["Fe", "4i", 0.4159, 0, 0.119], ["Fe", "8j", 0.1799, 0.2934, 0.2228], ["Al", "2a", 0, 0, 0], ["Al", "4h", 0, 0.2523, 0.5], ["Al", "4i", 0.0202, 0, 0.6709], ["Al", "4i", 0.172, 0, 0.2186], ["Al", "4i", 0.1955, 0, 0.7285], ["Al", "4i", 0.2589, 0, 0.5428], ["Al", "4i", 0.2622, 0, 0.9631], ["Al", "4i", 0.4153, 0, 0.7139], ["Al", "4i", 0.425, 0, 0.9198], ["Al", "4i", 0.4337, 0, 0.3282], ["Al", "8j", 0.009, 0.2314, 0.1688], ["Al", "8j", 0.1323, 0.2143, 0.3909], ["Al", "8j", 0.1387, 0.2153, 0.0235], ["Al", "8j", 0.1783, 0.2794, 0.8346], ["Al", "8j", 0.1847, 0.2837, 0.6123]], "relaxed_in": "r²SCANh", "starting_structure": "a calculated one from the Materials Project"}, "values": {"bulk_modulus_in_GPa": null, "shear_modulus_in_GPa": null, "Young's_modulus_in_GPa": null}, "notes_on_the_results": {"notes": ["There are no reliable elastic constants in r²SCANh. A cell's moments in r²SCAN differ between the two k-meshes, so it can't correct for the coarse k-mesh.", "A linear fit to the stresses all the same gives, in GPa, C₁₁ = 203, C₁₂ = 63.0, C₁₃ = 35.0, C₂₂ = 217, C₂₃ = 26.7, C₃₃ = 229, C₄₄ = 58.6, C₅₅ = 80.1, C₆₆ = 66.7, C₁₅ = −9.0, C₂₅ = 8.8, C₃₅ = −14.1, C₄₆ = −3.4 (atoms relaxed under strains of about 2%, x along a and y in the plane of a and b). Hill's mean of those gives a bulk modulus of 99.7 GPa and a shear modulus of 74.4 GPa. These numbers may be far off, and don't count as results."]}, "run_times": {"this_calculation": ["r²SCAN relaxation in a fixed cell for the elastic constants, 9 runs (51 atoms, 144 k-points, spin-polarised): from 17 min to 85 min (both of those: 6 steps) on 16 vCPUs, summing to 5.9 h.", "r²SCANh relaxation in a fixed cell for the elastic constants, 5 runs (51 atoms, 9 k-points, spin-polarised): from 57 min (7 steps) to 1.9 h (6 steps) on 16 vCPUs, summing to 7.1 h.", "r²SCANh relaxation in a fixed cell for the elastic constants, 4 runs (51 atoms, 9 k-points, spin-polarised): from 45 min (8 steps) to 2.8 h (10 steps) on 32 vCPUs, summing to 5.6 h.", "r²SCAN single point for the elastic constants, 9 runs (51 atoms, 9 k-points, spin-polarised): 12 to 44 s each on 16 vCPUs, summing to 3.1 min.", "r²SCAN single point for the elastic constants, 9 runs (51 atoms, 144 k-points, spin-polarised): 4.9 to 18 min each on 16 vCPUs, summing to 84 min.", "Together these used 409 vCPU-hours."]}}